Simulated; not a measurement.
{"formula": "Cs2AlBSe4", "space_group": "C2", "property": "spin–orbit splittings at the band edges", "method": {"name": "r²SCAN with spin–orbit coupling", "program": "dft", "known_error": "In our tests on 11 semiconductors with no atom heavier than tellurium, r²SCAN's split-off energies were typically 5% under the measured ones (in Carrier and Wei, arXiv:cond-mat/0403409), while its gaps are usually too narrow, and its spin splittings have had only one test against measurement (Sakano et al., arXiv:1205.3005)."}, "notes": ["The bands, and so the gap, were made self-consistent with spin–orbit coupling, with no atom moved.", "Coordinates of k are in the reciprocal axes of the conventional cell.", "The remaining notes are on the crystal's structure and ground state.", "The gap in r²SCAN+rVV10 is typically 20 to 30% too narrow, by our tests."], "values": {"r²SCAN_gap_without_the_coupling_eV": 3.14, "r²SCAN_gap_with_the_coupling_eV": 3.14, "valence_top_at": "near k = (0, 0.5, 0)", "conduction_bottom_at": "near k = (0.34, 0.04, 0.38)", "valence_spin_splitting_meV": 6, "conduction_spin_splitting_meV": 7}, "structure": {"cell": {"a": 7.445, "b": 12.463, "c": 5.852, "beta": 112.93}, "sites": [["Cs", "2a", 0, 0, 0], ["Cs", "2b", 0, 0.7139, 0.5], ["Al", "2a", 0, 0.3562, 0], ["B", "2b", 0, 0.3531, 0.5], ["Se", "4c", 0.1692, 0.2562, 0.8027], ["Se", "4c", 0.1703, 0.4517, 0.371]], "relaxed_in": "r²SCAN+rVV10", "starting_structure": "a calculated one from the Open Quantum Materials Database"}, "ground_state": {"method": "r²SCAN+rVV10", "program": "dft", "energy_above_hull_meV_per_atom": 43, "magnetic_order": "none"}, "notes_on_the_results": {"notes": ["Without the coupling, neither edge is a threefold level that lies clear of the other bands, so no split-off energy is given.", "Spins at the valence edge: the band's two branches lie 5.6 meV apart. The edge is a valley away from the k-points at which time reversal makes them meet, so it has no linear coefficient.", "Spins at the conduction edge: the band's two branches lie 7.2 meV apart. The edge is a valley away from the k-points at which time reversal makes them meet, so it has no linear coefficient."]}, "run_times": {"this_property": ["r²SCAN single point, 2 runs (8 atoms): 11 s (36 k-points) and 30 s (150 k-points) on 4 vCPUs (Intel Xeon).", "r²SCAN single point with band energies, 2 runs (8 atoms, 36 k-points): 35 s (bands at 99 k-points) and 43 s (bands at 42 k-points) on 4 vCPUs (Intel Xeon).", "r²SCAN+SOC single point with band energies (8 atoms, 36 k-points, with a search for the band edges over many further k-points): 34 s on 16 vCPUs (Intel Xeon).", "Together these used 17 vCPU-minutes."]}}